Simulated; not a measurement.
{"material": "amorphous SiO₂/largely crystalline HfO₂ with an oxide layer of 75% Dy and 25% Ca", "family": "dipole layers between amorphous silica and largely crystalline hafnia", "design": {"dopant": "Ca", "codopant": "Dy", "share": 75}, "added_cations_1e14_per_cm2": {"Ca": 1.81, "Dy": 5.44}, "method": "Learned potentials made this structure. NEP89 quenched the two films, and PET-MAD relaxed them, and then, with every mass set to 25 u, melted the middle of the stack at 5000 K, held it at 3200 K for 4.5 ps, cooled it to 1400 K in 9 ps and then to 100 K, and relaxed it. r²SCAN in our DFT code at 500 eV (PAW, Γ point, dipole correction) then relaxed it for up to 12 steps, towards 0.12 eV/Å. Atoms tagged 0 stayed where the potentials put them, and those tagged 2 moved as one body. The undoped stacks' and crystalline oxides' values were calculated beforehand in our DFT code, with the same PAW files. A threshold shift is the vacuum step of a blank, which is the same stack with a layer of HfO₂, less this stack's. The learned potential is poor for open 4f shells, so it melted Y in place of Dy, and only the DFT relaxation tells the two apart. There Dy is trivalent, with its 4f electrons held in the core, so their levels are left out of the gap.", "check_against_measurements": "This method missed its check: for six elements, differences between mean shifts were 0.32 V off, where 0.25 was allowed and predicting no change gives 0.44. That supports a large change's direction, and not its size. The other quantities are unchecked. No measured shift was compared for Ca. Measured with Dy alone, in other stacks: about −0.25 V from a 1 nm cap, of which an unknown share reached the interface (Van Elshocht et al., Journal of Vacuum Science and Technology B 27, 209, 2009).", "limits": "There is no silicon channel, gate metal or fixed charge, and the layer was put at the interface by hand. The potentials have no explicit long-range electrostatics. PET-MAD's energies favour large dipoles more than r²SCAN's do, so it probably exaggerates differences between layers. The slab's free faces can set its gap. The melt's height is fixed by an assumed volume for each oxide, which the added thickness mostly repeats.", "note": "This is one small glass. Its step scatters from glass to glass by 0.6 to 1.2 V, depending on the layer, so only the mean of many is a prediction. A state's shares are as our DFT code divides it among the atoms, and another division would give other shares.", "caution": "Some of these results are doubtful; see the notes after them.", "zero_of_the_shifts": "The blank only adds HfO₂ to HfO₂, which should shift nothing, yet its vacuum step lies 0.26 ± 0.05 V from that of the stack with no layer, for an unknown cause. So the zero of these shifts is unsure by about that much, and those from the blank were mostly more negative than the measured ones.", "threshold_shift_of_all_cells_V": {"mean": -0.595, "standard_error": 0.078, "cells": 128, "mean_from_the_stack_with_no_layer": -0.33}, "r2SCAN": {"vacuum_step_hafnia_less_silica_eV": -1.706, "slab_gap_eV": 4.123, "highest_filled_state_shares": {"O": 0.95, "Si": 0.01, "Hf": 0.01, "Dy": 0.02, "Ca": 0.01}, "lowest_empty_state_shares": {"O": 0.39, "Si": 0.0, "Hf": 0.61, "Dy": 0.0, "Ca": 0.0}, "threshold_shift_V": -0.679, "largest_force_left_eV_per_angstrom": 0.093, "dopants": {"Ca": {"effective_coordination_number": 4.81, "oxygen_bond_angstrom": 2.355, "share_of_its_oxygens_on_Si": 0.2, "share_of_its_oxygens_on_Hf": 0.7}, "Dy": {"effective_coordination_number": 5.28, "oxygen_bond_angstrom": 2.237, "share_of_its_oxygens_on_Si": 0.3, "share_of_its_oxygens_on_Hf": 0.74}}, "Si_O_Si_bridges": 43, "oxygens_on_one_Si": 10, "O_O_bonds": 0}, "structure_from_the_learned_potentials": {"cell_angstrom": [10.5, 10.5, 29.0], "elements": "O Si Si Si O O O Si O O O Si Si O Si O Si Si Si O Si O O Si O O O Si Si O O O O O Si O O Si O O Si O O O O Si O O Si O O O O Si O Si O O O Si Si O O Si O O O O O O O O Hf O O Hf O O O O Hf O O Hf Hf O Hf O O O Hf O Hf O O O O O Hf O Hf O O O Hf O O Hf O O Hf Hf O O Hf O O O O Hf Hf O O O O Hf O Hf O O Hf O O O Hf O O O Hf O Hf O O Hf O Dy O Dy O Dy O O O Dy Ca O Dy O Dy O Ca O O", "tags": "1110001111100100011011100101100111000101100000110010101100000111001000012121221112122112221111122121211122121111212222112211112222121122222211211111111111111111111", "positions_angstrom": [[2.511, 3.267, 14.138], [4.072, 4.367, 11.399], [6.367, 7.455, 9.131], [1.159, 3.825, 5.932], [6.919, 7.622, 5.948], [6.469, 1.469, 6.169], [10.062, 4.127, 9.875], [8.839, 3.466, 10.749], [9.858, 10.345, 12.769], [7.732, 0.526, 11.239], [4.016, 10.088, 11.309], [8.874, 3.632, 6.257], [10.361, 4.846, 8.433], [4.469, 3.041, 12.31], [3.841, 4.795, 5.736], [1.033, 4.197, 7.519], [7.846, 0.888, 6.846], [7.18, 1.187, 9.834], [4.69, 9.989, 9.856], [4.77, 3.497, 5.337], [6.901, 5.74, 11.653], [10.016, 0.794, 10.157], [2.273, 9.641, 13.253], [8.081, 8.376, 6.832], [1.217, 0.791, 8.169], [8.049, 4.621, 11.523], [1.856, 8.238, 7.35], [2.516, 10.375, 11.861], [0.609, 10.407, 9.395], [8.982, 2.022, 6.551], [10.392, 9.069, 8.801], [5.362, 5.313, 11.683], [5.463, 8.575, 9.837], [7.338, 3.848, 14.521], [2.26, 1.358, 7.066], [3.602, 4.779, 7.335], [3.718, 9.927, 8.559], [9.33, 0.805, 11.64], [2.317, 4.683, 5.143], [7.665, 2.737, 9.894], [3.344, 2.22, 13.172], [7.567, 8.204, 8.391], [1.594, 2.268, 5.917], [10.159, 4.002, 5.306], [4.715, 6.122, 5.414], [6.066, 3.047, 6.22], [2.687, 4.974, 11.862], [5.607, 0.831, 9.766], [0.318, 7.854, 7.825], [0.245, 6.421, 8.599], [7.323, 6.3, 13.14], [8.157, 9.908, 6.29], [1.454, 7.072, 14.085], [4.162, 3.597, 8.277], [9.381, 2.45, 11.924], [8.346, 7.25, 16.636], [7.372, 3.883, 5.696], [3.384, 2.216, 7.878], [7.768, 0.681, 8.432], [3.17, 9.232, 7.183], [5.41, 7.195, 6.424], [4.077, 3.947, 9.826], [7.058, 6.64, 10.331], [8.018, 5.26, 14.207], [5.585, 6.609, 7.939], [2.811, 0.039, 6.29], [1.618, 9.937, 10.571], [9.612, 7.793, 6.704], [8.996, 4.578, 7.58], [4.389, 8.449, 6.492], [5.712, 3.369, 7.792], [7.151, 7.206, 17.82], [4.152, 0.043, 23.428], [1.876, 3.449, 18.212], [5.625, 0.044, 22.043], [3.102, 0.047, 19.749], [2.86, 8.801, 23.8], [8.145, 7.042, 21.849], [7.066, 10.356, 18.184], [4.696, 6.735, 18.773], [0.483, 1.781, 18.306], [8.148, 3.543, 21.85], [1.817, 7.177, 18.137], [4.153, 3.544, 23.431], [6.737, 5.296, 22.334], [4.463, 10.456, 18.179], [2.627, 3.413, 16.203], [5.62, 7.045, 22.041], [0.054, 1.793, 23.851], [0.053, 8.795, 23.853], [8.016, 10.482, 16.33], [9.501, 5.35, 19.737], [8.286, 3.601, 19.575], [7.036, 1.83, 20.141], [2.04, 5.308, 20.142], [2.899, 0.045, 21.842], [5.3, 8.792, 23.856], [1.687, 8.803, 20.133], [9.405, 3.543, 23.431], [9.668, 7.085, 17.568], [1.486, 5.298, 22.329], [1.65, 1.787, 20.176], [9.494, 1.787, 19.751], [4.123, 5.004, 16.438], [1.49, 1.796, 22.328], [0.369, 7.047, 22.038], [3.999, 2.096, 16.762], [6.74, 1.794, 22.336], [4.188, 1.724, 20.024], [6.969, 8.689, 20.169], [5.499, 8.706, 18.405], [8.289, 7.013, 19.757], [5.625, 3.545, 22.044], [7.01, 5.361, 20.128], [1.489, 8.796, 22.326], [0.374, 0.045, 22.037], [0.051, 5.295, 23.853], [5.298, 5.295, 23.857], [9.635, 0.121, 17.782], [3.031, 3.382, 19.853], [9.402, 7.044, 23.43], [8.151, 0.038, 21.85], [4.216, 8.824, 19.998], [9.499, 8.758, 19.6], [4.644, 4.005, 18.947], [8.401, 0.033, 19.715], [2.897, 3.546, 21.846], [9.407, 0.042, 23.43], [8.111, 5.296, 23.804], [8.114, 1.796, 23.805], [0.581, 8.901, 18.116], [2.857, 5.3, 23.8], [1.725, 0.1, 18.251], [6.177, 0.414, 15.767], [6.738, 8.794, 22.334], [2.893, 7.054, 21.844], [0.372, 3.546, 22.038], [2.861, 1.797, 23.799], [4.15, 7.046, 23.429], [5.301, 1.794, 23.856], [2.99, 7.171, 19.789], [0.931, 2.105, 16.27], [8.111, 8.794, 23.807], [5.577, 5.219, 17.77], [8.497, 8.609, 15.761], [0.488, 8.968, 14.15], [4.592, 8.433, 16.606], [4.008, 0.008, 15.929], [2.331, 1.488, 12.132], [9.619, 3.241, 15.622], [8.638, 1.398, 15.188], [1.192, 4.917, 15.987], [9.598, 4.904, 13.976], [0.559, 5.299, 18.188], [2.753, 7.046, 15.997], [7.969, 6.005, 15.701], [5.609, 1.875, 18.365], [7.006, 3.696, 17.948], [1.254, 5.135, 13.486], [9.672, 3.462, 17.851], [6.449, 1.9, 14.009], [1.183, 8.968, 16.206], [4.208, 1.209, 14.062]]}, "structure_after_r2SCAN": {"cell_angstrom": [10.5, 10.5, 29.0], "elements": "O Si Si Si O O O Si O O O Si Si O Si O Si Si Si O Si O O Si O O O Si Si O O O O O Si O O Si O O Si O O O O Si O O Si O O O O Si O Si O O O Si Si O O Si O O O O O O O O Hf O O Hf O O O O Hf O O Hf Hf O Hf O O O Hf O Hf O O O O O Hf O Hf O O O Hf O O Hf O O Hf Hf O O Hf O O O O Hf Hf O O O O Hf O Hf O O Hf O O O Hf O O O Hf O Hf O O Hf O Dy O Dy O Dy O O O Dy Ca O Dy O Dy O Ca O O", "tags": "1110001111100100011011100101100111000101100000110010101100000111001000012121221112122112221111122121211122121111212222112211112222121122222211211111111111111111111", "positions_angstrom": [[2.341, 3.338, 13.939], [3.957, 4.546, 11.307], [6.36, 7.469, 9.112], [1.159, 3.825, 5.932], [6.919, 7.622, 5.948], [6.469, 1.469, 6.169], [9.978, 4.218, 9.907], [8.728, 3.53, 10.72], [9.789, 10.424, 12.705], [7.676, 0.595, 11.21], [3.982, 10.069, 11.3], [8.874, 3.632, 6.257], [10.361, 4.846, 8.433], [4.41, 3.277, 12.256], [3.841, 4.795, 5.736], [1.033, 4.197, 7.519], [7.846, 0.888, 6.846], [7.131, 1.22, 9.791], [4.676, 9.983, 9.856], [4.77, 3.497, 5.337], [6.758, 5.809, 11.575], [9.984, 0.833, 10.112], [2.246, 9.878, 13.313], [8.081, 8.376, 6.832], [1.217, 0.791, 8.169], [7.784, 4.563, 11.51], [1.856, 8.238, 7.35], [2.502, 10.466, 11.833], [0.588, 10.418, 9.393], [8.982, 2.022, 6.551], [10.392, 9.069, 8.801], [5.172, 5.596, 11.54], [5.472, 8.584, 9.848], [7.209, 3.87, 14.308], [2.26, 1.358, 7.066], [3.602, 4.779, 7.335], [3.718, 9.927, 8.559], [9.275, 0.879, 11.576], [2.317, 4.683, 5.143], [7.625, 2.764, 9.812], [3.272, 2.372, 12.994], [7.567, 8.204, 8.391], [1.594, 2.268, 5.917], [10.159, 4.002, 5.306], [4.715, 6.122, 5.414], [6.066, 3.047, 6.22], [2.522, 5.072, 11.688], [5.565, 0.846, 9.744], [0.318, 7.854, 7.825], [0.245, 6.421, 8.599], [7.167, 6.391, 13.046], [8.157, 9.908, 6.29], [1.4, 7.15, 13.83], [4.162, 3.597, 8.277], [9.312, 2.517, 11.876], [8.085, 7.275, 16.434], [7.372, 3.883, 5.696], [3.384, 2.216, 7.878], [7.768, 0.681, 8.432], [3.17, 9.232, 7.183], [5.41, 7.195, 6.424], [4.051, 3.987, 9.796], [7.112, 6.649, 10.264], [7.87, 5.297, 14.038], [5.585, 6.609, 7.939], [2.811, 0.039, 6.29], [1.559, 9.941, 10.606], [9.612, 7.793, 6.704], [8.996, 4.578, 7.58], [4.389, 8.449, 6.492], [5.712, 3.369, 7.792], [6.86, 7.233, 17.572], [3.81, 0.078, 23.164], [1.591, 3.487, 17.958], [5.283, 0.079, 21.779], [2.793, 0.078, 19.48], [2.518, 8.836, 23.536], [7.803, 7.078, 21.585], [6.764, 10.408, 17.923], [4.392, 6.776, 18.542], [0.187, 1.807, 18.042], [7.806, 3.578, 21.586], [1.532, 7.201, 17.898], [3.811, 3.579, 23.167], [6.395, 5.332, 22.071], [4.147, 10.478, 17.9], [2.401, 3.457, 15.998], [5.278, 7.08, 21.777], [-0.288, 1.828, 23.587], [-0.289, 8.83, 23.59], [7.754, 10.483, 16.086], [9.179, 5.376, 19.491], [7.988, 3.625, 19.307], [6.716, 1.858, 19.894], [1.712, 5.336, 19.88], [2.557, 0.08, 21.579], [4.958, 8.828, 23.592], [1.363, 8.827, 19.879], [9.063, 3.578, 23.168], [9.377, 7.151, 17.413], [1.144, 5.333, 22.065], [1.327, 1.835, 19.915], [9.178, 1.832, 19.486], [3.892, 5.025, 16.252], [1.148, 1.831, 22.064], [0.027, 7.082, 21.774], [3.723, 2.086, 16.487], [6.398, 1.829, 22.072], [3.869, 1.747, 19.759], [6.636, 8.726, 19.907], [5.193, 8.754, 18.157], [7.989, 7.055, 19.503], [5.283, 3.58, 21.78], [6.661, 5.404, 19.829], [1.147, 8.831, 22.063], [0.032, 0.08, 21.774], [-0.291, 5.33, 23.59], [4.956, 5.33, 23.593], [9.341, 0.131, 17.563], [2.721, 3.412, 19.604], [9.06, 7.08, 23.167], [7.809, 0.073, 21.587], [3.889, 8.866, 19.742], [9.174, 8.804, 19.41], [4.353, 4.009, 18.724], [8.079, 0.081, 19.465], [2.555, 3.581, 21.583], [9.065, 0.077, 23.166], [7.769, 5.332, 23.541], [7.772, 1.831, 23.542], [0.278, 8.927, 17.925], [2.515, 5.335, 23.536], [1.41, 0.132, 18.01], [5.945, 0.383, 15.477], [6.396, 8.829, 22.07], [2.551, 7.089, 21.581], [0.03, 3.582, 21.775], [2.519, 1.832, 23.536], [3.808, 7.081, 23.165], [4.959, 1.829, 23.593], [2.691, 7.199, 19.537], [0.681, 2.142, 16.025], [7.769, 8.829, 23.543], [5.329, 5.246, 17.613], [8.209, 8.606, 15.533], [0.402, 9.006, 13.966], [4.352, 8.453, 16.346], [3.796, 0.021, 15.582], [2.341, 1.601, 11.902], [9.403, 3.266, 15.364], [8.399, 1.42, 14.989], [0.976, 4.977, 15.741], [9.441, 4.987, 13.754], [0.269, 5.329, 17.944], [2.57, 7.064, 15.812], [7.843, 5.961, 15.558], [5.296, 1.896, 18.107], [6.721, 3.698, 17.701], [1.087, 5.205, 13.311], [9.39, 3.503, 17.585], [6.357, 1.906, 13.757], [0.882, 8.961, 16.023], [4.141, 1.338, 13.829]]}, "notes_on_the_results": {"known_limit": "Where our DFT code holds a lanthanide's 4f shell in the core, it uses pslibrary's PAW files with an added f projector. That projector was set by agreement with VASP, so a repeat in VASP isn't wholly independent. "}, "run_times": ["melt and quench of 2 cells with the learned potential PET-MAD, 64 runs (163 atoms): 2,611 to 8,496 s each on 4 vCPUs (AMD EPYC, Intel Xeon).", "r²SCAN relaxation in our DFT code, 128 runs (163 atoms): 133 to 1,072 s each on 16 vCPUs (AMD EPYC, Intel Xeon).", "HSE06 single point in our DFT code, 4 runs (163 atoms): 507 to 1,267 s each on 16 vCPUs (AMD EPYC, Intel Xeon)."]}